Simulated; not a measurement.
{"formula": "Li4Lu2O5", "space_group": "Cmmm", "property": "spin–orbit splittings at the band edges", "method": {"name": "r²SCAN with spin–orbit coupling", "program": "dft", "known_error": "In our tests on 11 semiconductors with no atom heavier than tellurium, r²SCAN's split-off energies were typically 5% under the measured ones (in Carrier and Wei, arXiv:cond-mat/0403409), while its gaps are usually too narrow, and its spin splittings have had only one test against measurement (Sakano et al., arXiv:1205.3005)."}, "notes": ["The bands, and so the gap, were made self-consistent with spin–orbit coupling, with no atom moved.", "The crystal has an inversion, which with time reversal keeps every level twofold, so no band's spins are split.", "r²SCAN puts lutetium's filled 4f level too high, so it may form the valence top here or mix into it, where a real crystal's doesn't.", "The remaining notes are on the crystal's structure and ground state.", "The gap in r²SCAN is typically 20 to 30% too narrow, by our tests."], "structure": {"cell": {"a": 4.383, "b": 13.327, "c": 4.383}, "sites": [["Li", "2a", 0, 0, 0], ["Li", "2c", 0.5, 0, 0.5], ["Li", "4i", 0, 0.3116, 0], ["Lu", "4j", 0, 0.1585, 0.5], ["O", "2d", 0, 0, 0.5], ["O", "4i", 0, 0.1574, 0], ["O", "4j", 0, 0.3327, 0.5]], "relaxed_in": "r²SCAN", "starting_structure": "a calculated one from the Open Quantum Materials Database"}, "values": {"r²SCAN_gap_without_the_coupling_eV": 3.07, "r²SCAN_gap_with_the_coupling_eV": 2.9, "valence_top_at": "Γ", "conduction_bottom_at": "Γ", "valence_spin_splitting_meV": 0, "valence_spin_splitting_coefficient_α_eV_Å": 0, "conduction_spin_splitting_meV": 0, "conduction_spin_splitting_coefficient_α_eV_Å": 0}, "ground_state": {"method": "r²SCAN", "program": "dft", "energy_above_hull_meV_per_atom": 57, "magnetic_order": "none"}, "notes_on_the_results": {"notes": ["Without the coupling, neither edge is a threefold level that lies clear of the other bands, so no split-off energy is given."]}, "run_times": {"this_property": ["r²SCAN+SOC single point with band energies (11 atoms, 64 k-points, with a search for the band edges over many further k-points): 7 s on 16 vCPUs (Intel Xeon)."]}}